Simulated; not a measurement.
{"formula": "MgZn2Se3", "space_group": "Cc", "property": "point defect", "of": {"defect": "interstitial Zn"}, "method": {"name": "HSE06 supercell at one k-point, with the atoms held where r²SCAN left them after a search in PBEsol, and corrected for its size", "program": "VASP 6.6.1, with our DFT code for the band gap and the permittivities, and pydefect 0.10.1 for the correction"}, "notes": ["Charges from +2 to 0 were calculated, in a supercell of 48 atoms whose images lie 10.8 Å apart. There, at one mean-value k-point, away from Γ, VASP relaxed seven defect structures with PBEsol, and then, with r²SCAN, the best at each charge that the defect held. A relaxation stops, often at its first step in the second functional, once it is predicted to gain under 4 meV more in the first or 8 meV in the second, and that gain is counted. One that runs out of steps may have up to 50 meV left. The size correction (after Kumagai and Oba) uses a static permittivity of 8.4 to 8.5 by axis.", "Only its likeliest places were calculated, so a lower one may have been missed. Only the nearest neighbours are listed, so longer bonds may be left out.", "The remaining notes are on the crystal's structure and ground state.", "The gap in r²SCAN is typically 20 to 30% too narrow, by our tests."], "caution": "Some of these results are doubtful; see the notes after them.", "values": {"host_band_gap_eV": 2.78, "stable_charges": [2, 0], "further_charges_may_be_stable": true, "transition_levels": [{"charges": "+2/0", "above_valence_band_eV": 2.18, "below_conduction_band_eV": 0.6}]}, "structure": {"cell": {"a": 7.051, "b": 12.238, "c": 7.042, "beta": 109.34}, "sites": [["Mg", "4a", 0, 0.0856, 0], ["Zn", "4a", 0.0007, 0.2527, 0.5005], ["Zn", "4a", 0.0019, 0.4172, 0.0005], ["Se", "4a", 0.37, 0.411, 0.1162], ["Se", "4a", 0.3714, 0.2432, 0.629], ["Se", "4a", 0.3861, 0.0824, 0.1296]], "relaxed_in": "r²SCAN", "starting_structure": "a calculated one from the Alexandria database"}, "ground_state": {"method": "r²SCAN", "program": "our DFT code", "energy_above_hull_meV_per_atom": 13, "magnetic_order": "none"}, "notes_on_the_results": {"notes": ["VASP then ran HSE06 on three of the defect's structures and on the perfect cell, with the atoms held. Those are the states that were stable in r²SCAN or might become so, and the hybrid hasn't tested any other charge. The valence-band top is the perfect cell's highest level, moved by r²SCAN's step from its k-point to the true top, and the gap of 2.8 eV is HSE06's by our DFT code.", "As the Fermi level rises through the gap, the defect's charge goes from +2 to 0. (+2/0) lies 2.18 eV above the valence-band top and 0.60 eV below the conduction-band bottom. It takes more than one electron at once (negative U), and there the charge +1 lies 0.15 eV higher. No negative state was found to be stable in the gap.", "Counting from the valence-band top, the study from r²SCAN's energies, in the same gap, has (+2/0) at 2.07 eV.", "At a charge of +2, it has 4 Se at 2.47 Å, 1 Zn at 2.97 Å and 1 Mg at 3.01 Å. At a charge of 0, it has 2 Zn at 2.55 Å, 2 Mg at 2.62 Å and 5 Se at 2.80 to 3.06 Å.", "No run was made at a negative charge, since the search stops where PBEsol shows no level of the defect's own for more electrons, so such a state isn't ruled out.", "HSE06 often makes so wide a gap too narrow, by a few tenths of an eV or, in the widest, by over 2 eV, so levels may lie further from one edge or both than is given, and one just inside the true gap may be missed."], "on_the_method": {"known_error": "This sort of defect wasn't checked systematically, but donors' levels deeper than 0.1 eV were 0.3 eV from measured ones on average, and anion vacancies' 0.5 eV."}}, "run_times": {"this_property": ["Our DFT code, r²SCAN single point (12 atoms, 36 k-points): 13 s on 4 vCPUs (AMD EPYC).", "Our DFT code, HSE06 single point (12 atoms, 36 k-points): 69 s on 16 vCPUs (AMD EPYC).", "Our DFT code, r²SCAN single point with band energies (12 atoms, 4×4×4 k-mesh, bands at 4 k-points): 18 s on 4 vCPUs (AMD EPYC).", "Our DFT code, r²SCAN DFPT Γ-point phonons, permittivity and Born charges with their ground state (12 atoms, 60 k-points, 5×5×5 k-mesh for the density and further k-points of its own for the field's response): 1.8 min on 16 vCPUs (AMD EPYC).", "pydefect, finite-size charge corrections, 9 runs: 2 to 4 s each on 4 vCPUs (AMD EPYC), summing to 28 s.", "Its runs, timed or not, include those on the perfect crystal, and the semilocal search for the defect's structures."]}}